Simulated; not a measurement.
{"formula": "RbAgB2Cl8", "space_group": "R-3", "property": "spin–orbit splittings at the band edges", "method": {"name": "r²SCAN with spin–orbit coupling", "program": "dft", "known_error": "In our tests on 11 semiconductors with no atom heavier than tellurium, r²SCAN's split-off energies were typically 5% under the measured ones (in Carrier and Wei, arXiv:cond-mat/0403409), while its gaps are usually too narrow, and its spin splittings have had only one test against measurement (Sakano et al., arXiv:1205.3005)."}, "notes": ["The bands, and so the gap, were made self-consistent with spin–orbit coupling, with no atom moved.", "The crystal has an inversion, which with time reversal keeps every level twofold, so no band's spins are split.", "Coordinates of k are in the reciprocal axes of the conventional cell.", "The remaining notes are on the crystal's structure and ground state.", "r²SCAN+rVV10 puts Cu's and Ag's filled d levels too high, so such a compound's gap is typically 1 to 2 eV too narrow, and can close."], "structure": {"cell": {"a": 6.014, "c": 26.305}, "sites": [["Rb", "3a", 0, 0, 0], ["Ag", "3b", 0, 0, 0.5], ["B", "6c", 0, 0, 0.2515], ["Cl", "6c", 0, 0, 0.3219], ["Cl", "18f", 0.0209, 0.303, 0.7716]], "relaxed_in": "r²SCAN+rVV10", "starting_structure": "a calculated one from the Alexandria database"}, "values": {"r²SCAN_gap_without_the_coupling_eV": 4.71, "r²SCAN_gap_with_the_coupling_eV": 4.69, "valence_top_at": "zone-boundary point k = (0.5, 0, 0.5)", "conduction_bottom_at": "Γ", "valence_spin_splitting_meV": 0, "valence_spin_splitting_coefficient_α_eV_Å": 0, "conduction_spin_splitting_meV": 0, "conduction_spin_splitting_coefficient_α_eV_Å": 0}, "ground_state": {"method": "r²SCAN+rVV10", "program": "dft", "energy_above_hull_meV_per_atom": 8, "magnetic_order": "none"}, "notes_on_the_results": {"notes": ["Without the coupling, neither edge is a threefold level that lies clear of the other bands, so no split-off energy is given."]}, "run_times": {"this_property": ["r²SCAN single point, 2 runs (12 atoms): 7 s (32 k-points) and 13 s (196 k-points) on 4 vCPUs (Intel Xeon).", "r²SCAN single point with band energies, 3 runs (12 atoms, 32 k-points): from 9 s (bands at 15 k-points) to 22 s (bands at 51 k-points) on 4 vCPUs (Intel Xeon), summing to 48 s.", "r²SCAN+SOC single point with band energies (12 atoms, 32 k-points, with a search for the band edges over many further k-points): 13 s on 16 vCPUs (Intel Xeon).", "Together these used 8.0 vCPU-minutes."]}}